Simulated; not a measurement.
{"formula": "FeC2O4·2H2O", "space_group": "C2/c", "property": "band gap", "method": {"name": "HSE06, without phonons or spin–orbit coupling", "program": "dft", "known_error": "In our tests on 44 magnetic insulators of 3d metals, HSE06 missed the measured gap, mostly an edge of absorption, by 0.7 eV on average, and was usually too wide."}, "notes": ["Whether the gap is direct is judged in the zone of the magnetic cell, which is twice as large as the crystal's primitive cell and folds its bands.", "Excitations within a partly filled d shell can absorb light far below this gap.", "The remaining notes are on the crystal's structure and ground state.", "r²SCAN+U+rVV10 can choose the wrong magnetic order, or give one to a crystal that really has none."], "caution": "The crystal's structure or ground state is in some doubt; see the notes after the results.", "values": {"band_gap_eV": 2.82, "gap_type": "indirect, but nearly direct", "least_direct_gap_eV": 2.84, "sizes_of_the_largest_moments_within_atomic_spheres_μB": {"Fe": 3.5}}, "structure": {"cell": {"a": 11.07, "b": 5.585, "c": 9.292, "beta": 124.43}, "sites": [["Fe", "4e", 0, 0.0603, 0.25], ["H", "8f", 0.1696, 0.157, 0.1433], ["H", "8f", 0.2287, 0.3835, 0.6499], ["C", "8f", 0.0517, 0.4384, 0.8512], ["O", "8f", 0.0891, 0.3617, 0.4262], ["O", "8f", 0.0901, 0.2381, 0.9247], ["O", "8f", 0.1844, 0.0583, 0.2395]], "relaxed_in": "r²SCAN+U+rVV10 (U = 2.5 eV on Fe)", "starting_structure": "a measured one from the Crystallography Open Database"}, "ground_state": {"method": "r²SCAN+U+rVV10", "program": "dft", "energy_above_hull_meV_per_atom": 40, "band_gap_eV": 2.07, "magnetic_order": "antiferromagnetic"}, "notes_on_the_results": {"notes": ["The remaining notes are on the crystal's structure and ground state.", "Its volume ends 9% smaller and its cell's a ends 8% shorter than in the measured structure from which it began. The calculation leaves out thermal and zero-point expansion."]}, "run_times": {"this_property": ["HSE06 single point with band energies (52 atoms, 18 k-points, bands at 6 k-points, spin-polarised): 1.9 min on 16 vCPUs (AMD EPYC)."]}}